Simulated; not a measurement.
{"formula": "SrEuH2Br2", "space_group": "P4mm", "property": "Mössbauer parameters", "of": {"nucleus": "151Eu"}, "method": {"name": "r²SCAN", "program": "dft", "known_error": "In our tests its isomer shifts missed 26 measured ones by 1.3 mm/s on average, of a range of 14."}, "notes": ["The parameters are for atoms at rest. Velocities are for the γ ray of 21.54 keV. The coupling is eQVzz, for the ground level's tabulated quadrupole moment Q of +903 mb (Stone, IAEA, INDC(NDS)-0833, 2021).", "The isomer shift is against EuF₃, from the density at the nucleus by a straight line that is fitted to the measured shifts of 26 sites. It spreads the shifts of Eu(II) about half as widely again as they are measured. For Eu(III) it has held only in oxides and a fluoride. Beside Cl and Br, r²SCAN left that ion partly divalent, and its shift 4 mm/s too low. We haven't compared this nucleus's calculated couplings with measured ones.", "Spin–orbit coupling is left out, which can move the gradients at and beside Eu. In our tests it moved some heavy elements' by next to nothing, and Bi's in Bi₂Se₃ by over half.", "The gradients are those of the magnetic state, whose order, uneven filling of the orbitals or slight distortion can give a site a gradient or an asymmetry that the structure's symmetry forbids.", "The remaining notes are on the crystal's structure and ground state.", "r²SCAN can make the volume of a compound of divalent Eu 5% too small.", "r²SCAN puts europium's filled 4f states too high, so the real gap may be much wider than r²SCAN's.", "r²SCAN can choose the wrong magnetic order, or give one to a crystal that really has none."], "caution": "The crystal's structure or ground state is in some doubt; see the notes after the results.", "structure": {"cell": {"a": 4.18, "c": 7.31}, "sites": [["Sr", "1a", 0, 0, 0], ["Eu", "1b", 0.5, 0.5, 0.3721], ["H", "2c", 0.5, 0, 0.1894], ["Br", "1a", 0, 0, 0.5305], ["Br", "1b", 0.5, 0.5, 0.8368]], "relaxed_in": "r²SCAN", "starting_structure": "a calculated one from the Open Quantum Materials Database"}, "values": {"sites": {"Eu": {"isomer_shift_mm_per_s": -13.3, "quadrupole_coupling_mm_per_s": 6.89, "Vzz_1e21_V_per_m2": 5.48, "asymmetry": 0, "Vzz_axis": "along c (towards a neighbouring Br)"}}}, "ground_state": {"method": "r²SCAN", "program": "dft", "energy_above_hull_meV_per_atom": 2, "magnetic_order": "ferromagnetic", "kind_of_order_is_decided_in_this_method": false}, "notes_on_the_results": {"notes": ["No hyperfine field is given, since in our tests at Eu and Gd its contact part was 3 to 8 times the whole measured field.", "The remaining notes are on the crystal's structure and ground state.", "The magnetic order is undecided, since the lowest states are too close to rank with confidence.", "The gap depends on the order: in r²SCAN and on the same k-points, another state, with opposed spins and no net moment, has a gap that is 0.08 eV wider."]}, "run_times": {"this_property": ["r²SCAN single point with electric field gradients (6 atoms, 400 k-points, spin-polarised): 29 s on 4 vCPUs (AMD EPYC)."]}}